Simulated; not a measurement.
{"formula": "FeSeBr7", "space_group": "Pc", "property": "relaxed structure and formation energy", "method": {"name": "r²SCAN+U+rVV10 (U = 2.5 eV on Fe)", "program": "dft", "known_error": "On oxides and halides with a U in our tests, it missed measured formation enthalpies by 0.03 eV per atom and volumes by 2% on average. Its competing phases and elements may have used any of our builds. Put on one zero, their energies agreed within 0.13 meV per atom in nine of ten, but about one magnetic run in fifty ended in another state."}, "notes": ["DFT took every step of the relaxation. No distortion of lower symmetry was looked for, except any that an order of spins or orbitals brings, so the crystal may be unstable against one.", "The hull is built from a list of measured and predicted phases of these elements, in the same method. Most of those were relaxed by a learned potential and then loosely by DFT, which in a few left the potential's cell as it was.", "The energies of the metals with a U, and of O₂, F₂ and Cl₂, each have a shift that is fitted to measured formation enthalpies.", "A label such as Br1 counts that element's sites, in the structure's order.", "Its gap is called direct or indirect in the zone of the magnetic cell, which is twice as large as the crystal's primitive cell and folds its bands.", "In our tests on five chlorides and bromides, the gap in r²SCAN with a U was up to 1.5 eV too narrow.", "r²SCAN+U+rVV10 can choose the wrong magnetic order, or give one to a crystal that really has none."], "caution": "Some of these results are doubtful; see the notes after them.", "structure": {"cell": {"a": 6.508, "b": 6.448, "c": 14.611, "beta": 100.38}, "sites": [["Fe", "2a", 0, 0.0054, 0], ["Se", "2a", 0.2778, 0.4242, 0.1637], ["Br", "2a", 0.1246, 0.3704, 0.765], ["Br", "2a", 0.3412, 0.1282, 1.0017], ["Br", "2a", 0.4726, 0.1954, 0.2712], ["Br", "2a", 0.5492, 0.3621, 0.6342], ["Br", "2a", 0.7789, 0.1488, 0.8703], ["Br", "2a", 0.9043, 0.1263, 0.1394], ["Br", "2a", 0.9779, 0.3573, 0.4922]], "relaxed_in": "r²SCAN+U+rVV10 (U = 2.5 eV on Fe)", "before_relaxation": {"source": "a measured one from the Crystallography Open Database", "space_group": "Pc", "cell": {"a": 6.657, "b": 6.604, "c": 14.192, "beta": 100.89}, "sites": [["Fe", "2a", 0, 0.0029, 0], ["Se", "2a", 0.2962, 0.4217, 0.1619], ["Br", "2a", 0.1733, 0.373, 0.7665], ["Br", "2a", 0.335, 0.1047, 0.9952], ["Br", "2a", 0.4845, 0.1988, 0.2688], ["Br", "2a", 0.5553, 0.3882, 0.6232], ["Br", "2a", 0.783, 0.1522, 0.8693], ["Br", "2a", 0.92, 0.1161, 0.1417], ["Br", "2a", 0.9724, 0.3485, 0.4882]]}}, "values": {"formation_energy_eV_per_atom": -0.36, "energy_above_hull_meV_per_atom": 18, "band_gap_eV": 2.11, "gap_is_direct": false, "least_direct_gap_eV": 2.13, "density_g_per_cm3": 3.82, "volume_Å3_per_atom": 33.51, "magnetic_order": "antiferromagnetic", "kind_of_order_is_decided_in_this_method": true, "net_moment_μB_per_formula_unit": 0.0, "dimensions_of_bonding": 0, "is_polar": true, "nearest_neighbours_Å": {"Fe–Br": 2.34, "Se–Br": 2.34}, "neighbours": {"Fe": "4 Br (1 at 2.34, 2 at 2.35 and 1 at 2.37 Å) [FeBr₄ tetrahedron, angles 106 to 113°]", "Se": "3 Br (2 at 2.34 and 1 at 2.35 Å) [SeBr₃ trigonal pyramid]", "Br1, Br3 and Br4": "1 Se at 2.34 to 2.35 Å", "Br2, Br5, Br6 and Br7": "1 Fe at 2.34 to 2.37 Å"}, "lowest_mixture_of_other_formulas": [{"formula": "SeBr4", "space_group": "C2/c", "share_of_atoms": 0.556, "formation_energy_eV_per_atom": -0.154, "structure_is_by_analogy": true}, {"formula": "FeBr3", "space_group": "R-3", "share_of_atoms": 0.444, "formation_energy_eV_per_atom": -0.658, "structure_is_from": "the Materials Project"}], "energy_above_that_mixture_meV_per_atom": 18}, "measured": ["Measured at an unlisted temperature: a = 6.657 Å, b = 6.604 Å, c = 14.192 Å and β = 100.89° (Zhurnal Neorganicheskoi Khimii 36, 2541, 1991; COD 1534434). The relaxed volume is 1.6% smaller. In the measured cell, the relaxed fractional coordinates put every atom within 0.26 Å of its measured place.", "Measured: volume 34.04 Å³/atom (diffraction)."], "notes_on_the_results": {"notes": ["The strongest bonds, judged by their lengths, form separate FeBr₄ and SeBr₃ groups, and the shortest contact between those is Se–Br at 3.07 Å.", "Started from a learned potential's guess instead, DFT relaxes the crystal into another form, which isn't clearly lower.", "The formation energy is relative to Fe's fitted energy, trigonal Se and solid Br₂.", "Another structure of this formula, one built by analogy with a form of FeTeBr₇, in space group P1, lies 1 meV per atom above the crystal, which counts as a tie, and its volume is about 6% smaller.", "Occupations of the d shells' natural orbitals, out of 1 for each spin, with U = 2.5 eV on Fe: Fe, majority 1.00 × 5 and minority 0.28, 0.27, 0.25, 0.13, 0.12."]}, "run_times": {"relaxation_and_ground_state": ["r²SCAN+U+rVV10 single point, 5 runs (18 atoms, 12 k-points): from 13 s (light settings) to 31 s (spin-polarised) on 4 vCPUs (AMD EPYC), summing to 1.9 min.", "r²SCAN+U+rVV10 single point, 37 runs (spin-polarised): from 10 s (18 atoms, 18 k-points, light settings) to 21 s (36 atoms, 9 k-points, light settings) on 16 vCPUs (AMD EPYC), summing to 9.1 min.", "r²SCAN+U+rVV10 relaxation, 10 runs (spin-polarised): from 17 s (18 atoms, 18 k-points, 2 steps) to 60 s (36 atoms, 36 k-points, 2 steps) on 16 vCPUs, summing to 6.0 min.", "r²SCAN+U+rVV10 single point with band energies, 2 runs (36 atoms, 36 k-points, spin-polarised): 2.7 min (bands at 30 k-points) and 3.2 min (bands at 35 k-points) on 16 vCPUs (AMD EPYC).", "Together these used 5.7 vCPU-hours."]}}